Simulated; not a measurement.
{"formula": "AgCrHfS4", "space_group": "P2", "property": "relaxed structure and formation energy", "method": {"name": "r²SCAN", "program": "dft", "known_error": "On compounds other than oxides and halides in our tests, it missed measured formation enthalpies by 0.06 eV per atom and volumes by 1.6% on average. Its competing phases and elements may have used any of our builds. Put on one zero, their energies agreed within 0.13 meV per atom in nine of ten, but about one magnetic run in fifty ended in another state."}, "notes": ["A learned potential took the relaxation's first steps, and DFT finished it. No distortion of lower symmetry was looked for, except any that an order of spins or orbitals brings, so the crystal may be unstable against one.", "The values with spin–orbit coupling rest on a further run, with no atom moved and the spins started along c. All the others leave it out.", "The hull is built from a list of measured and predicted phases of these elements, in the same method. Most of those were relaxed by a learned potential and then loosely by DFT, which in a few left the potential's cell as it was.", "In our tests the cohesive energies of 22 transition metals missed by 0.4 eV per atom on average, and a compound carries its elements' errors in proportion.", "A label such as Ag1 counts that element's sites, in the structure's order.", "Its gap is called direct or indirect in the zone of the magnetic cell, which is twice as large as the crystal's primitive cell and folds its bands.", "r²SCAN can choose the wrong magnetic order, or give one to a crystal that really has none."], "caution": "Some of these results are doubtful; see the notes after them.", "values": {"formation_energy_eV_per_atom": -1.174, "energy_above_hull_meV_per_atom": 24, "cohesive_energy_eV_per_atom": 4.68, "band_gap_eV": 1.29, "gap_is_direct": false, "least_direct_gap_eV": 1.49, "density_g_per_cm3": 5.4, "volume_Å3_per_atom": 20.52, "magnetic_order": "antiferromagnetic", "kind_of_order_is_decided_in_this_method": true, "net_moment_μB_per_formula_unit": 0.0, "formation_energy_with_spin_orbit_eV_per_atom": -1.172, "band_gap_with_spin_orbit_eV": 1.28, "dimensions_of_bonding": 3, "is_polar": true, "nearest_neighbours_Å": {"Cr–S": 2.43, "Hf–S": 2.49, "Ag–S": 2.57}, "neighbours": {"Ag1": "6 S (2 at 2.57, 2 at 2.72 and 2 at 3.02 Å) and 1 Ag at 3.12 Å [AgS₆ octahedron, uneven bonds, angles 74 to 111°]", "Ag2": "6 S (4 at 2.64 and 2 at 3.34 Å), 1 Ag at 3.12 Å and 2 Hf at 3.33 Å [AgS₆ octahedron, uneven bonds, angles 73 to 125°; 2 more S at 3.80 Å]", "Cr1 and Cr2": "6 S at 2.43 to 2.46 Å [CrS₆ octahedron, angles 85 to 92°]", "Hf1": "6 S (2 at 2.52, 2 at 2.54 and 2 at 2.57 Å) and 2 Ag at 3.33 Å [HfS₆ octahedron, angles 85 to 94°]", "Hf2": "6 S (2 at 2.49, 2 at 2.54 and 2 at 2.57 Å) [HfS₆ octahedron, angles 84 to 94°]", "S1": "1 Cr at 2.46 Å, 2 Hf at 2.54 and 2.57 Å and 2 Ag at 2.72 and 3.34 Å", "S2": "2 Cr at 2.43 and 2.44 Å, 1 Hf at 2.52 Å and 2 Ag at 2.64 and 3.02 Å", "S3": "2 Cr at 2.43 Å, 1 Hf at 2.49 Å and 1 Ag at 2.57 Å", "S4": "1 Cr at 2.44 Å, 2 Hf at 2.54 and 2.57 Å and 1 Ag at 2.64 Å"}, "shortest_distances_of_other_pairs_Å": {"Ag–Cr": 3.28, "Cr–Hf": 3.51, "Cr–Cr": 3.58, "Hf–Hf": 3.65}, "lowest_mixture_of_other_formulas": [{"formula": "AgCrS2", "space_group": "R-3m", "share_of_atoms": 0.571, "formation_energy_eV_per_atom": -0.744, "structure_is_by_analogy": true}, {"formula": "HfS2", "space_group": "P-3m1", "share_of_atoms": 0.429, "formation_energy_eV_per_atom": -1.804, "structure_is_from": "the Materials Project"}], "energy_above_that_mixture_meV_per_atom": 24}, "structure": {"cell": {"a": 6.168, "b": 7.142, "c": 6.551, "beta": 95.52}, "sites": [["Ag", "1a", 0, 0, 0], ["Ag", "1a", 0, 0.4368, 0], ["Cr", "1b", 0, 0.0279, 0.5], ["Cr", "1d", 0.5, 0.2828, 0.5], ["Hf", "1b", 0, 0.5193, 0.5], ["Hf", "1d", 0.5, 0.7915, 0.5], ["S", "2e", 0.1822, 0.7843, 0.7202], ["S", "2e", 0.1972, 0.2664, 0.7116], ["S", "2e", 0.3055, 0.0431, 0.2918], ["S", "2e", 0.3197, 0.5248, 0.282]], "relaxed_in": "r²SCAN", "before_relaxation": {"source": "a calculated one from the Alexandria database", "space_group": "P2", "cell": {"a": 6.147, "b": 7.119, "c": 6.605, "beta": 95.23}, "sites": [["Ag", "1a", 0, 0, 0], ["Ag", "1a", 0, 0.4434, 0], ["Cr", "1b", 0, 0.0213, 0.5], ["Cr", "1d", 0.5, 0.2796, 0.5], ["Hf", "1b", 0, 0.5109, 0.5], ["Hf", "1d", 0.5, 0.7884, 0.5], ["S", "2e", 0.1805, 0.7793, 0.7196], ["S", "2e", 0.1979, 0.2593, 0.7118], ["S", "2e", 0.3053, 0.0403, 0.2928], ["S", "2e", 0.3218, 0.5196, 0.2821]]}}, "notes_on_the_results": {"notes": ["Through its 6 S, Ag1 shares faces with 2 Cr, edges with 2 Ag, and corners with 4 Cr and 8 Hf. Through its 6 S, Ag2 shares faces with 2 Hf, edges with 2 Ag, and corners with 8 Cr and 4 Hf. Through its 6 S, Cr1 shares faces with 2 Ag, edges with 2 Cr and 4 Hf, and corners with 4 Ag. Through its 6 S, Cr2 shares edges with 2 Cr and 4 Hf, and corners with 8 Ag. Through its 6 S, Hf1 shares faces with 2 Ag, edges with 4 Cr and 2 Hf, and corners with 4 Ag. Through its 6 S, Hf2 shares edges with 4 Cr and 2 Hf, and corners with 8 Ag.", "The formation energy is relative to fcc Ag, antiferromagnetic bcc Cr, hcp Hf and orthorhombic S₈.", "Another structure of this formula, one from the Materials Project in space group Imma, lies 21 meV per atom below the crystal. That structure has a formation energy of −1.195 eV per atom and 20.4 Å³ per atom, and is listed with 14 atoms in its primitive cell. On its own mesh of k-points, that structure's gap is 1.1 eV in r²SCAN (a full calculation may find another magnetic order, and a gap that differs by about 1 eV).", "The AgCrS₂ in the mixture lies 14 meV per atom below a measured form, which is in space group R3m (COD 1534298).", "Without a U, the gap in r²SCAN of a compound with moments on an open d shell can be several times too narrow."]}, "run_times": {"relaxation_and_ground_state": ["The learned potential PET-OMat, first guess at the structure, which DFT may not use (14 atoms): 10 s on 4 vCPUs (Intel Xeon).", "r²SCAN single point, 12 runs: from 15 s (14 atoms, 24 k-points, light settings) to 72 s (28 atoms, 12 k-points, spin-polarised, light settings) on 4 vCPUs (Intel Xeon), summing to 7.9 min.", "r²SCAN single point, 7 runs (spin-polarised): from 16 s (28 atoms, 12 k-points, light settings) to 1.7 min (28 atoms, 72 k-points) on 16 vCPUs (Intel Xeon), summing to 4.1 min.", "r²SCAN relaxation (14 atoms, 36 k-points, spin-polarised, 7 steps): 51 s on 16 vCPUs (Intel Xeon).", "r²SCAN single point with band energies, 3 runs (28 atoms, spin-polarised): from 41 s (12 k-points, bands at 12 k-points) to 4.4 min (72 k-points, bands at 64 k-points) on 16 vCPUs (Intel Xeon), summing to 7.7 min.", "r²SCAN+SOC single point with band energies (28 atoms, 12 k-points, bands at 12 k-points): 62 s on 16 vCPUs (Intel Xeon).", "Together these used 4.2 vCPU-hours."]}}